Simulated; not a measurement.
{"formula": "Ag2CO3", "space_group": "P2_1/m", "property": "point defect", "of": {"defect": "S on O's site", "site": ["O", "2e", 0.9721, 0.25, 0.9607]}, "method": {"name": "DD-RSH-CAM supercell at one k-point, with the atoms held where r²SCAN left them after a search in PBEsol, and corrected for its size", "program": "VASP 6.6.1, with our DFT code for the band gap and the permittivities, and pydefect 0.10.1 for the correction"}, "notes": ["An electron that might trap itself beside it wasn't sought. Only the nearest neighbours are listed, so longer bonds may be left out.", "In our tests on nine oxides of Zn, Cd or main-group metals, DD-RSH-CAM's gap was always wider than the measured one, by 0.7 eV on average. So this gap may be too wide, and levels may lie nearer one edge or both than is given.", "The remaining notes are on the crystal's structure and ground state.", "r²SCAN puts Cu's and Ag's filled d levels too high, so such a compound's gap is typically 0.8 to 1.5 eV too narrow, and can close."], "caution": "Some of these results are doubtful; see the notes after them.", "values": {"host_band_gap_eV": 3.06, "stable_charges": [0], "transition_levels": []}, "structure": {"cell": {"a": 3.182, "b": 9.643, "c": 4.901, "beta": 93.57}, "sites": [["Ag", "4f", 0.2359, 0.0716, 0.2007], ["C", "2e", 0.7958, 0.25, 0.715], ["O", "2e", 0.9721, 0.25, 0.9607], ["O", "4f", 0.2915, 0.6348, 0.4066]], "relaxed_in": "r²SCAN", "starting_structure": "a measured one from the Crystallography Open Database"}, "ground_state": {"method": "r²SCAN", "program": "our DFT code", "energy_above_hull_meV_per_atom": 0, "magnetic_order": "none"}, "notes_on_the_results": {"notes": ["Charges from +2 to −2 were calculated, in a supercell of 72 atoms whose images lie 9.8 Å apart. There, at one mean-value k-point, away from Γ, VASP relaxed 15 defect structures with PBEsol, and then, with r²SCAN, the best at each charge that the defect held. A relaxation stops, often at its first step in the second functional, once it is predicted to gain under 4 meV more in the first or 8 meV in the second, and that gain is counted. One that runs out of steps may have up to 50 meV left. The size correction (after Kumagai and Oba) uses a static permittivity taken as 8.9 to 16.7 by axis. In our DFT code's perturbation theory with r²SCAN a polar vibration is too near zero in frequency to fix the permittivity, and that vibration is taken as real and very soft. Of two sites it is on the one that is lowest at a charge of 0, by 0.41 eV in PBEsol. Its other charges were started only there, and on another site its levels may differ.", "VASP then ran DD-RSH-CAM on one of the defect's structures and on the perfect cell, with the atoms held. Those are the states that were stable in r²SCAN or might become so, and the hybrid hasn't tested any other charge. The valence-band top is the perfect cell's highest level, moved by r²SCAN's step from its k-point to the true top, and the gap of 3.1 eV is DD-RSH-CAM's by our DFT code. DD-RSH-CAM's share of exact exchange falls from 100% at short range to 24% at long range, which is the inverse of the crystal's electronic permittivity, and is half way between at 0.3 Å.", "The defect is neutral at every Fermi level, with no level found in the gap. No positive state was found to be stable in the gap. No negative state was found to be stable in the gap.", "Counting from the valence-band top, the study from r²SCAN's energies, in HSE06's gap of 1.9 eV, has no level in the gap.", "At a charge of 0, it has 1 C at 1.79 Å and 2 Ag at 2.34 to 2.37 Å, where O had 1 C at 1.30 Å and 2 Ag at 2.22 Å, and lies 0.4 Å off the site.", "At a charge of 0, DD-RSH-CAM leaves a force of 0.7 eV/Å, net of any in the perfect cell, on an atom, so that state might gain up to some tenths of an eV by relaxing."], "on_the_method": {"known_error": "This sort of defect wasn't checked systematically, but donors' levels deeper than 0.1 eV were 0.4 eV from measured ones on average, and anion vacancies' 0.2 eV."}}, "run_times": {"this_property": ["Our DFT code, r²SCAN DFPT permittivity and Born charges with their ground state (12 atoms, 96 k-points, further k-points of its own for the field's response): 2.6 min on 4 vCPUs (Intel Xeon Platinum 8259CL).", "Our DFT code, RPA@r²SCAN dielectric matrix at one q-point with its ground state (12 atoms, 4 k-points, 626 empty bands, 150 eV screening cutoff): 17 s on 16 vCPUs (AMD EPYC).", "Our DFT code, DD-RSH-CAM single point (12 atoms, 108 k-points): 67 s on 16 vCPUs (Intel Xeon).", "Our DFT code, DD-RSH-CAM's screened stand-in single point with band energies (12 atoms, 108 k-points, bands at 5 k-points): 75 s on 16 vCPUs (AMD EPYC).", "Our DFT code, r²SCAN single point (12 atoms, 56 k-points): 8 s on 4 vCPUs (Intel Xeon 6975P-C).", "Our DFT code, HSE06 single point with band energies (12 atoms, 108 k-points, bands at 5 k-points): 65 s on 16 vCPUs (AMD EPYC).", "Our DFT code, r²SCAN single point with band energies (12 atoms, 135 k-points, bands at 4 k-points): 7 s on 4 vCPUs (Intel Xeon).", "Our DFT code, r²SCAN DFPT Γ-point phonons, permittivity and Born charges with their ground state (12 atoms, 96 k-points, further k-points of its own for the field's response): 5.8 min on 4 vCPUs (Intel Xeon Platinum 8375C).", "Our DFT code, r²SCAN DFPT Γ-point phonons with their ground state (12 atoms, 432 k-points): 5 s on one H100 GPU.", "pydefect, finite-size charge corrections, 11 runs: 2 to 3 s each on 4 vCPUs (AMD EPYC), summing to 30 s.", "Its runs, timed or not, include those on the perfect crystal, and the semilocal search for the defect's structures."]}}